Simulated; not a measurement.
{"formula": "HfSi", "space_group": "Pnma", "property": "relaxed structure and ground state", "method": {"name": "r²SCAN", "program": "dft", "spin_orbit_shift_from": {"band gap": "r²SCAN+SOC", "formation energy": "r²SCAN+SOC"}, "in_general": "The crystal is relaxed with density functional theory in a plane-wave PAW code, using r²SCAN, a meta-GGA functional, with spin. DFT starts from a learned potential's guess (PET-MAD or PET-OMat) where that lies near the starting structure, and from the starting structure too where the guess goes far. A few collinear magnetic orders are tried wherever a moment survives, and the relaxation keeps the starting symmetry unless such an order lowers it. All this is at 0 K, for perfectly ordered crystals, without zero-point energy, spin–orbit coupling, a Hubbard U or long-range dispersion forces.", "caveats": ["In tests, the formation energies of hafnium's oxides and nitrides differed by up to 0.07 eV per atom between programs that used the same functional."]}, "structure": {"cell": {"a": 6.868, "b": 3.772, "c": 5.226}, "sites": [["Hf", "4c", 0.1755, 0.25, 0.1257], ["Si", "4c", 0.043, 0.25, 0.6392]], "relaxed_in": "r²SCAN", "starting_structure": "a measured one from the Crystallography Open Database", "before_relaxation": {"space_group": "Pnma", "cell": {"a": 6.889, "b": 3.772, "c": 5.223}, "sites": [["Hf", "4c", 0.178, 0.25, 0.124], ["Si", "4c", 0.04, 0.25, 0.63]]}}, "values": {"volume_Å3_per_atom": 16.92, "density_g_per_cm3": 10.13, "formation_energy_eV_per_atom": -0.857, "cohesive_energy_eV_per_atom": 6.37, "band_gap_eV": 0.0, "formation_energy_with_spin_orbit_eV_per_atom": -0.862, "band_gap_with_spin_orbit_eV": 0.0, "magnetic_order": "none"}, "measured": ["Measured at an unlisted temperature: a = 6.889 Å, b = 3.772 Å and c = 5.223 Å (Russian Metallurgy, page 128, 1969; COD 1538648). The relaxed volume is 0.2% smaller. In the measured cell, the relaxed fractional coordinates put every atom within 0.06 Å of its measured place."], "notes_on_the_results": {"notes": ["Relaxed HfSi: space group Pnma, 8 atoms in the primitive cell, 16.92 Å³ per atom, 10.13 g/cm³", "Neighbours: Hf has 7 Si at 2.70 to 2.88 Å and 10 Hf at 3.33 to 3.77 Å. Si has 2 Si at 2.45 Å (100° apart) and 7 Hf at 2.70 to 2.88 Å.", "Formation energy: −0.857 eV per atom, from hcp Hf (space group P6_3/mmc) and Si (space group Fd-3m).", "Magnetism: no moments. No lower state came from starting with parallel spins.", "Band gap (r²SCAN): none, as the valence and conduction bands overlap, by at least 0.61 eV. The density of states at the Fermi level, averaged over about 0.1 eV, is 0.19 per eV per atom.", "Band gap in r²SCAN, with spin–orbit coupling: none, as the valence and conduction bands overlap by at least 0.44 eV. Without it there is none, as they overlap by at least 0.61 eV. The two overlaps come from different k-points, so a change in them needn't all be the coupling's. The coupling lowers the density of states at the Fermi level by 0.02 per eV per atom, to 0.17.", "In r²SCAN the coupling lowers the formation energy by 0.005 eV per atom, to −0.862."]}, "run_times": {"this_calculation": ["r²SCAN single point, 5 runs (8 atoms): from 10 s (72 k-points, spin-polarised) to 18 s (240 k-points, spin-polarised, light settings) on 4 vCPUs (AMD EPYC), summing to 72 s.", "r²SCAN relaxation, 2 runs (8 atoms): 8 s (280 k-points, 6 steps) and 9 s (630 k-points, 3 steps) on 16 vCPUs (AMD EPYC).", "r²SCAN single point with band energies, 2 runs (8 atoms, 336 k-points): 9 s (bands at 290 k-points) and 16 s (bands at 880 k-points) on 16 vCPUs (AMD EPYC).", "r²SCAN single point with band energies, 2 runs (8 atoms, 336 k-points): 15 s (bands at 20 k-points) and 16 s (bands at 51 k-points) on 4 vCPUs (AMD EPYC).", "r²SCAN single point with density of states (8 atoms, 192 k-points, 1,536-point k-mesh for the density of states): 7 s on 16 vCPUs (AMD EPYC).", "r²SCAN+SOC single point with density of states (8 atoms, 192 k-points, 1,536-point k-mesh for the density of states): 2.3 min on 16 vCPUs (Intel Xeon).", "r²SCAN+SOC single point with band energies (8 atoms, 192 k-points, bands at 16 k-points): 12 s on 16 vCPUs (AMD EPYC).", "Together these used 60 vCPU-minutes."]}}